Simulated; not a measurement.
{"formula": "La4RuSn8", "space_group": "Pmm2", "property": "magnetic ground state among collinear orders", "method": {"name": "r²SCAN", "program": "dft", "known_error": "On metals with no moment on V to Ni or in an f shell in our tests, it told rightly whether a magnet has a net moment or is an antiferromagnet in 4 of 7, gave moments to 7 of 18 that have no magnetic order, and made weak magnets' moments several times too large. Its competing phases and elements may have used any of our builds. Put on one zero, their energies agreed within 0.13 meV per atom in nine of ten, but about one magnetic run in fifty ended in another state."}, "notes": ["The moments are spins alone, and a site's is that within a sphere whose radius is about 0.4 of its atom's shortest bond.", "The values leave out spin–orbit coupling."], "caution": "Some of these results are doubtful; see the notes after them.", "values": {"magnetic_order": "antiferromagnetic", "kind_of_order_is_decided_in_this_method": false, "net_moment_μB_per_formula_unit": 0.0, "site_moments_μB": {"Ru": [0.14, -0.14]}}, "structure": {"cell": {"a": 4.53, "b": 4.649, "c": 17.593}, "sites": [["La", "1a", 0, 0, 0], ["La", "1b", 0, 0.5, 0.4924], ["La", "1c", 0.5, 0, 0.2011], ["La", "1d", 0.5, 0.5, 0.7048], ["Ru", "1a", 0, 0, 0.7911], ["Sn", "1a", 0, 0, 0.3506], ["Sn", "1a", 0, 0, 0.6438], ["Sn", "1b", 0, 0.5, 0.1545], ["Sn", "1b", 0, 0.5, 0.8616], ["Sn", "1c", 0.5, 0, 0.5368], ["Sn", "1c", 0.5, 0, 0.8625], ["Sn", "1d", 0.5, 0.5, 0.0413], ["Sn", "1d", 0.5, 0.5, 0.3428]], "relaxed_in": "r²SCAN", "starting_structure": "a calculated one from the Alexandria database"}, "ground_state": {"method": "r²SCAN", "program": "dft", "energy_above_hull_meV_per_atom": 54}, "notes_on_the_results": {"notes": ["The magnetic order is undecided, since the lowest states are too close to rank with confidence. The values are for one of them. Spins are parallel out to 16.63 Å, and opposed in all of the Ru–Ru pairs at 17.59 Å and in none at 18.12 Å. The spins form alternating (001) layers, 17.6 Å apart. Only some starts reach its moments, and DFT often gives such a metal moments that the real one lacks, so this one's may not be real.", "This is the lowest state found from ten collinear starts. With the full k-points, and relaxed only where that promised a gain, this state lies 1.2 meV per Ru below the state without moments. Relaxing this order promised next to no gain, so its structure is the one to which the parallel start relaxed."]}}